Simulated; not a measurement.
{"formula": "La2Cu2O2TeSe", "space_group": "P4mm", "property": "Bader charges", "method": {"name": "r²SCAN, with Bader's analysis of the density", "program": "our DFT code", "known_error": "In our tests on over 100 crystals, our DFT code's and VASP's mean charges of an element differed by 0.01 e in the median, and by about 0.3 e at most, in perchlorates, where our DFT code's match a calculation with all the electrons."}, "notes": ["A Bader charge is not an oxidation state: in a salt it's usually smaller, and in an alloy it also counts how the atoms share the space.", "Our own script averages the atoms' charges, and gives any maximum of the density on a bond between two like atoms of a non-metal or metalloid to those atoms.", "The values leave out spin–orbit coupling.", "The remaining notes are on the crystal's structure and ground state.", "r²SCAN binds monovalent Cu in oxides too weakly against divalent Cu and the metal, by about 0.1 eV for each Cu atom in our test against measurement. So it makes Cu₂O unstable against CuO and Cu, though the real one is stable.", "r²SCAN puts Cu's and Ag's filled d levels too high, so such a compound's gap is typically 0.6 to 1.1 eV too narrow, and can close.", "With spin–orbit coupling a gap in r²SCAN is usually too narrow, so it needn't be nearer the real one than the gap without."], "structure": {"cell": {"a": 4.117, "c": 9.111}, "sites": [["La", "1a", 0, 0, 0], ["La", "1b", 0.5, 0.5, 0.2658], ["Cu", "2c", 0.5, 0, 0.6597], ["O", "2c", 0.5, 0, 0.134], ["Te", "1a", 0, 0, 0.4768], ["Se", "1b", 0.5, 0.5, 0.8172]], "relaxed_in": "r²SCAN", "starting_structure": "a calculated one from the Open Quantum Materials Database"}, "values": {"mean_charges_e": {"La": 2.03, "Cu": 0.29, "O": -1.35, "Te": -0.9, "Se": -1.03}, "mean_basin_volumes_Å3": {"La": 19.7, "Cu": 14.3, "O": 13.4, "Te": 33.3, "Se": 26.5}}, "ground_state": {"method": "r²SCAN", "program": "our DFT code", "energy_above_hull_meV_per_atom": 9, "magnetic_order": "none"}, "run_times": {"this_property": ["Our DFT code, r²SCAN single point with Bader charges (8 atoms, 256 k-points): 19 s on 4 vCPUs (AMD EPYC)."]}}